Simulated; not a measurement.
{"formula": "Rb3CuMn2Br9", "space_group": "P-3m1", "property": "relaxed structure and formation energy", "method": {"name": "r²SCAN+U+rVV10 (U = 1.7 eV on Mn)", "program": "dft", "known_error": "On oxides and halides with a U in our tests, it missed measured formation enthalpies by 0.03 eV per atom and volumes by 2% on average. Its competing phases and elements may have used any of our builds. Put on one zero, their energies agreed within 0.13 meV per atom in nine of ten, but about one magnetic run in fifty ended in another state."}, "notes": ["A learned potential took the relaxation's first steps, and DFT finished it. No distortion of lower symmetry was looked for, except any that an order of spins or orbitals brings, so the crystal may be unstable against one.", "The hull is built from a list of measured and predicted phases of these elements, in the same method. Most of those were relaxed by a learned potential and then loosely by DFT, which in a few left the potential's cell as it was.", "The energies of the metals with a U, and of O₂, F₂ and Cl₂, each have a shift that is fitted to measured formation enthalpies.", "The states at the Fermi level are averaged over about 0.1 eV.", "A label such as Rb1 counts that element's sites, in the structure's order.", "The formation energy is relative to bcc Rb, fcc Cu, Mn's fitted energy and solid Br₂.", "Our list of phases has no other structure of this formula, so none was compared.", "r²SCAN binds monovalent Cu in halides too weakly against divalent Cu and the metal, by 0.3 to 0.5 eV for each Cu atom in our tests against measurement. So it makes the real CuCl, CuBr and CuI unstable, and halides with less Cu too stable.", "r²SCAN+U+rVV10 can choose the wrong magnetic order, or give one to a crystal that really has none."], "caution": "Some of these results are doubtful; see the notes after them.", "values": {"formation_energy_eV_per_atom": -1.389, "energy_above_hull_meV_per_atom": 24, "band_gap_eV": 0.0, "states_at_fermi_level_per_eV_per_atom": 0.14, "unenhanced_sommerfeld_coefficient_mJ_per_K2_per_mol_of_atoms": 0.32, "density_g_per_cm3": 4.42, "volume_Å3_per_atom": 28.78, "magnetic_order": "ferrimagnetic", "kind_of_order_is_decided_in_this_method": true, "net_moment_μB_per_formula_unit": 9.0, "dimensions_of_bonding": 3, "is_polar": false, "nearest_neighbours_Å": {"Cu–Br": 2.58, "Mn–Br": 2.62, "Rb–Br": 3.69}, "neighbours": {"Rb1": "12 Br (6 at 3.70 and 6 at 3.71 Å) [RbBr₁₂ cuboctahedron]", "Rb2": "12 Br (3 at 3.69, 6 at 3.70 and 3 at 3.72 Å) [RbBr₁₂ cuboctahedron]", "Cu": "6 Br at 2.58 Å [CuBr₆ octahedron]", "Mn": "6 Br (3 at 2.62 and 3 at 2.66 Å) [MnBr₆ octahedron]", "Br1": "2 Mn at 2.66 Å (180° apart) and 4 Rb (2 at 3.70 and 2 at 3.72 Å)", "Br2": "1 Cu at 2.58 Å, 1 Mn at 2.62 Å (Cu–Br–Mn 179°) and 4 Rb (1 at 3.69, 2 at 3.70 and 1 at 3.71 Å)"}, "lowest_mixture_of_other_formulas": [{"formula": "RbMnBr3", "space_group": "Pnma", "share_of_atoms": 0.667, "formation_energy_eV_per_atom": -1.585, "structure_is_by_analogy": true}, {"formula": "RbCuBr3", "space_group": "I4/mcm", "share_of_atoms": 0.333, "formation_energy_eV_per_atom": -1.071, "structure_is_from": "OQMD"}], "energy_above_that_mixture_meV_per_atom": 24}, "structure": {"cell": {"a": 7.409, "c": 9.082}, "sites": [["Rb", "1a", 0, 0, 0], ["Rb", "2d", "1/3", "2/3", 0.3355], ["Cu", "1b", 0, 0, 0.5], ["Mn", "2d", "1/3", "2/3", 0.8257], ["Br", "3e", 0.5, 0, 0], ["Br", "6i", 0.1645, 0.8355, 0.6638]], "relaxed_in": "r²SCAN+U+rVV10 (U = 1.7 eV on Mn)", "before_relaxation": {"source": "a calculated one from the Alexandria database", "space_group": "P-3m1", "cell": {"a": 7.497, "c": 9.184}, "sites": [["Rb", "1a", 0, 0, 0], ["Rb", "2d", "1/3", "2/3", 0.3366], ["Cu", "1b", 0, 0, 0.5], ["Mn", "2d", "1/3", "2/3", 0.825], ["Br", "3e", 0.5, 0, 0], ["Br", "6i", 0.1668, 0.8332, 0.6673]]}}, "notes_on_the_results": {"notes": ["Through its 6 Br, Cu shares corners with 6 Mn. Through its 6 Br, Mn shares corners with 3 Cu and 3 Mn (Mn–Br–Mn 180°). That count leaves out Rb.", "The Mn ions lie on a symmetry axis and, by a rough count from the net moment, may have their d level partly filled, and no run started from a Jahn–Teller distortion that alternates from ion to ion. So r²SCAN+U+rVV10 could have missed a gap that needs such a distortion, or an order of the orbitals or charges.", "Occupations of the d shells' natural orbitals, out of 1 for each spin, with U = 1.7 eV on Mn: Mn, majority 1.00 × 3, 0.97 × 2 and minority 0.11 × 2, 0.03 × 3.", "The electrons with a U may settle in several states, and this is the lowest that a search found in this cell.", "Its Fermi level lies about 0.5 eV below a gap of about 1.4 eV, with 1 hole between them for every 15 atoms.", "The crystal comes out as a metal with its U, which suits insulators: a U favours moments, and an order of charges or orbitals that would open a gap can be missed."]}, "run_times": {"relaxation_and_ground_state": ["The learned potential PET-OMat, first guess at the structure, which DFT may not use (15 atoms): 9 s on 4 vCPUs (AMD EPYC).", "r²SCAN+U+rVV10 single point (15 atoms, 18 k-points, spin-polarised): 80 s on 4 vCPUs (Intel Xeon).", "r²SCAN+U+rVV10 single point (30 atoms, 32 k-points, spin-polarised, light settings): 37 s on 16 vCPUs (Intel Xeon).", "r²SCAN+U+rVV10 search for the lowest filling of the orbitals, 2 runs (15 atoms, 9 k-points, spin-polarised, light settings): 27 to 31 s each on 4 vCPUs (Intel Xeon).", "r²SCAN+U+rVV10 single point, 3 runs (15 atoms, 18 k-points, spin-polarised): from 12 s to 16 s (both of those: light settings) on 4 vCPUs (Intel Xeon), summing to 42 s.", "r²SCAN+U+rVV10 single point, 11 runs (spin-polarised): from 7 s (15 atoms, 4×4×4 k-mesh, light settings) to 76 s (30 atoms, 144 k-points) on 16 vCPUs (Intel Xeon), summing to 4.8 min.", "r²SCAN+U+rVV10 relaxation, 2 runs (spin-polarised): 34 s (15 atoms, 100 k-points, 5 steps) and 63 s (30 atoms, 144 k-points, 4 steps) on 16 vCPUs (Intel Xeon).", "r²SCAN+U+rVV10 single point with band energies, 2 runs (15 atoms, 288 k-points, spin-polarised): 34 s (bands at 74 k-points) and 36 s (bands at 18 k-points) on 16 vCPUs (Intel Xeon).", "Together these used 2.4 vCPU-hours."]}}